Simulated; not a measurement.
{"step": "Cu(acac)2* → Cu(CH3C(O)CHC(CH2)O)(acac)* + H*", "abbreviations": {"acac": "acetylacetonate, C5H7O2"}, "face": "η₂-CuAl(001)", "about": "Part of a network of reactions for the thermal atomic layer deposition of CuAl on itself. The slab was cut from the crystal at rev-vdW-DF2's lattice (a = 12.064, b = 4.085, c = 6.914 Å), and is 11.3 Å thick, with its lowest 70% of atoms held and Al and Cu outermost. That cell is monoclinic, with β = 124.9°. In rev-vdW-DF2 it had the lowest surface energy of 43 endings of 6 low-index faces that aren't polar, each in its smallest cell, at chemical potentials midway between those of the film's equilibria with its two neighbouring solids. In rev-vdW-DF2's tests of this slab with Cl, CO and an adatom, a finer k-mesh than the energies' moved an energy of adsorption by up to 0.02 eV (1.6%), a wider cell (where the site was the same) by 0.01 eV (1.1%), and more held layers by 0.05 eV (3.6%), where the percentages are of those energies' mean size. The film is taken to be this form of the crystal, though it may grow in another, or be amorphous.", "method": "Plane-wave PAW DFT in our DFT code. rev-vdW-DF2 made the structures and vibrations, from starts that learned potentials proposed, and r²SCAN+rVV10, optB88-vdW and RPBE are single points on those structures. optB88-vdW is close kin to rev-vdW-DF2, so their agreement shows little, and RPBE has no dispersion, so it binds large fragments too weakly. A star marks what is adsorbed. Each fragment is alone in its cell on a clean face, where a film that grows is crowded and rough. Energies are electronic, with no zero-point energy unless they say so. The slab is Al72Cu66, with its lowest 96 atoms held, in a cell of 1.48 nm² by 30 Å, with a dipole correction. Its k-mesh is 2×2 shifted for structures and 3×3 shifted for energies, which are extrapolated from a Gaussian smearing of 0.2 eV. Each energy had a search for lower electronic states. rev-vdW-DF2's also tested for a magnet, and the other methods have spin only where it found one. Wavenumbers are with the slab held still, so by the reduced mass the stretch of a bond to one of its atoms is too low, by up to about half where that atom is much the lighter. Reactants and products are each at their lowest found, and apart, from runs that aren't among those timed here. For a metal complex that any cycle doses, a whole silane, H2, O2, O3 and N2O, that is only among the forms in which it lands from the gas. Free molecules and solids were relaxed in rev-vdW-DF2 too, in cells and meshes of their own, and each method has one cutoff for them and the slab. Atoms count as bonded within 1.22 times the sum of their covalent radii plus 0.1 Å, and hollows of different stacking aren't told apart.", "search": "The learned potential PET-MAD began 18 scans and 40 guesses with the bonds half made, and refined the lowest, which it also tried at 24 other places. Another learned potential climbed from 32 copies of the lowest tops. DFT tried 4 of the lowest paths, and a lower one may exist. Moves between sites and conformers are taken to be faster than the step. One calculator jumped between all these structures, which is the likely cause of any warning on its trajectory's energy.", "known_errors": ["Against 15 barriers of small molecules on Ru, Rh, Ir and NiAl, derived from measurements (three are those of functionals that match molecular beams, one of them RPBE), the mean absolute error was 0.41 eV (46% of the mean size) in rev-vdW-DF2, 0.50 (55%) in r²SCAN+rVV10, 0.35 (39%) in optB88-vdW and 0.16 (18%) in RPBE. On average rev-vdW-DF2 put the 7 from the gas 0.56 eV (77%) too low, the 5 splittings on the surface 0.29 eV (31%) too low and the 3 recombinations 0.28 eV (22%) too high. In rev-vdW-DF2, 29 differences between them of over 0.2 eV (0.87 on average) were 58% off, and 86% had the right sign. So rev-vdW-DF2 missed our pass mark (0.2 eV and 25%, with differences under 50% off and 85% right in sign). RPBE met it. Trends between faces are barely tested. No measured case had a halogen, a precursor or a large ligand, or was on Mo or a silicide.", "In all 26 whole reactions that were checked against tabulated enthalpies (of metal halides, carbonyls and RuO₄), all four methods put the way from the gaseous precursor to the film too far uphill, by a mean 1.6 to 1.9 eV a molecule (47% to 57% of the mean size). Their spread doesn't show this error, and how it's shared among the steps is unknown.", "A random 162 steps were searched again on PET-MAD alone, about three times as hard and from another seed. In rev-vdW-DF2 its top was over 0.1 eV lower (about 14% of a typical barrier) in 24, and that much higher in 11. Only 10 of the lower ones were converged saddles that lead to the products, and those were at most 0.5 eV lower.", "As a test of the program alone, VASP made r²SCAN+rVV10 single points on the same structures for 1099 steps of smaller fragments without spin. Its barriers differed from our DFT code's by a mean 0.004 eV (0.6% of their mean size), and by at most 0.03."], "outcome": "The top is a saddle that was converged on DFT's forces, with a negative curvature along its mode. DFT relaxations from its two sides gave the structures before and after it. Those could stop at 0.05 eV/Å, so either may be a shelf and no true minimum.", "top_above_the_reactants_eV": {"rev-vdW-DF2": 0.7, "r²SCAN+rVV10": 0.86, "optB88-vdW": 0.64, "RPBE": 0.86, "range": "0.22 eV, 29% of their mean size (0.22 eV without RPBE)"}, "top_above_the_free_molecule_eV": {"rev-vdW-DF2": -3.7, "r²SCAN+rVV10": -3.71, "optB88-vdW": -4.06, "RPBE": -1.43, "range": "2.63 eV, 82% of their mean size (0.36 eV without RPBE)", "signs": "agree"}, "reaction_energy_eV": {"rev-vdW-DF2": -0.75, "r²SCAN+rVV10": -0.74, "optB88-vdW": -0.86, "RPBE": -0.37, "range": "0.49 eV, 72% of their mean size (0.12 eV without RPBE)", "signs": "agree"}, "rates": {"about": "By transition-state theory, at kT/h over the highest in free energy of the top and the two sides, with no tunnelling, diffusion or count of equivalent paths. Where two fragments meet, a constant is per site, and is to be multiplied by both coverages. The adsorbate's atoms vibrate harmonically on a rigid slab, with imaginary modes and those under 50 cm⁻¹ raised to that, which understates the entropy of what is loosely bound.", "°C": [200, 300, 400], "forward": {"rev-vdW-DF2_zero_point_change_to_the_top_eV": -0.14, "rev-vdW-DF2_prefactor_over_the_top_at_300_°C_per_s": "1.5e+11", "log10_rate_constant_per_s": {"rev-vdW-DF2": [5.2, 6.2, 7.0], "r²SCAN+rVV10": [3.5, 4.8, 5.8], "optB88-vdW": [5.9, 6.8, 7.5], "RPBE": [3.5, 4.8, 5.8], "range": [2.4, 2.0, 1.7], "range_without_RPBE": [2.4, 2.0, 1.7]}}, "backward": {"rev-vdW-DF2_zero_point_change_to_the_top_eV": -0.03, "rev-vdW-DF2_prefactor_over_the_top_at_300_°C_per_s": "1.2e+13", "log10_rate_constant_per_s": {"rev-vdW-DF2": [-2.1, 0.6, 2.5], "r²SCAN+rVV10": [-3.6, -0.7, 1.4], "optB88-vdW": [-2.5, 0.2, 2.2], "RPBE": [0.3, 2.6, 4.2], "range": [3.9, 3.3, 2.8], "range_without_RPBE": [1.5, 1.3, 1.1]}}, "from_the_gas": {"about": "Of an ideal gas that is trapped at every collision, and then either leaves or takes this step, on 15 sites a nm².", "collisions_per_site_and_s_at_10_Pa": [5000.0, 4500.0, 4200.0], "log10_chance_per_collision": {"rev-vdW-DF2": [0.0, 0.0, 0.0], "r²SCAN+rVV10": [0.0, 0.0, 0.0], "optB88-vdW": [0.0, 0.0, 0.0], "RPBE": [0.0, 0.0, 0.0], "range": [0.0, 0.0, 0.0], "range_without_RPBE": [0.0, 0.0, 0.0]}}}, "in_rev-vdW-DF2": {"apart": {"Cu(acac)2*": "Cu to 3 Al and 2 Cu; O to 1 Al (×3)", "Cu(CH3C(O)CHC(CH2)O)(acac)*": "Cu to 3 Al and 2 Cu; C to 1 Al; O to 1 Al (×4)", "H*": "H to 1 Al"}, "along_the_path": {"before": {"eV_against_the_top_on_the_structures_mesh": -0.67, "parting_C25–H28_Å": 1.1, "bonded": "Cu to 3 Al and 2 Cu; O to 1 Al (×3)"}, "top": {"eV_against_the_top_on_the_structures_mesh": 0.0, "parting_C25–H28_Å": 1.64, "bonded": "Cu to 3 Al and 2 Cu; O to 1 Al (×3); H to 1 Al"}, "after": {"eV_against_the_top_on_the_structures_mesh": -0.32, "parting_C25–H28_Å": 2.76, "bonded": "Cu to 3 Al and 2 Cu; O to 1 Al (×3); H to 1 Al"}}, "at_the_top": {"bonds_to_the_slab_Å": {"Cu1–Cu(s)": [2.43, 2.63], "Cu1–Al(s)": [2.45, 2.69, 2.92], "O7–Al(s)": [1.78], "O21–Al(s)": [1.84], "H28–Al(s)": [1.72], "O29–Al(s)": [1.81]}, "own_bonds_Å": {"C2–C6": 1.5, "C6–O7": 1.3, "C6–C8": 1.39, "C8–C10": 1.43, "C10–C11": 1.51, "Cu1–O15": 2.03, "C10–O15": 1.27, "C16–C20": 1.49, "Cu1–O21": 2.1, "C20–O21": 1.36, "C20–C22": 1.37, "C22–C24": 1.44, "C24–C25": 1.38, "Cu1–O29": 2.18, "C24–O29": 1.35}, "bader_charge_e": -2.6, "bader_charges_e": {"Cu1": 0.27, "C2": 0.01, "C6": 0.71, "O7": -1.37, "C8": -0.05, "C10": 0.82, "C11": -0.0, "O15": -1.15, "C16": 0.03, "C20": 0.53, "O21": -1.34, "C22": -0.03, "C24": 0.57, "C25": -0.05, "O29": -1.35}, "work_function_eV": {"clean": 4.1, "with_it": 3.61}, "d_band_centre_of_the_bonded_atoms_when_clean_eV": -3.66, "largest_move_of_a_slab_atom_Å": 0.38, "wavenumbers_cm-1": "708i 34 43 57 68 78 91 102 115 116 132 139 160 167 173 179 183 196 215 223 227 264 284 320 362 371 394 440 459 491 505 512 531 568 621 638 639 643 756 782 803 885 901 915 926 945 989 994 1007 1009 1010 1016 1018 1104 1151 1195 1234 1283 1311 1337 1343 1353 1364 1384 1407 1409 1412 1425 1430 1439 1497 1513 1561 1581 2909 2915 2942 2959 2971 3004 3028 3035 3038 3040 3080 3098 3131", "structure_Å": "Cu1 0.00 0.00 1.38; C2 -5.92 -0.28 3.51; H3 -6.32 0.73 3.73; H4 -6.55 -0.70 2.71; H5 -6.00 -0.90 4.41; C6 -4.50 -0.13 3.03; O7 -4.39 0.55 1.93; C8 -3.45 -0.68 3.76; H9 -3.74 -1.27 4.63; C10 -2.05 -0.55 3.52; C11 -1.12 -1.38 4.36; H12 -0.88 -2.31 3.80; H13 -0.17 -0.85 4.52; H14 -1.57 -1.67 5.32; O15 -1.57 0.24 2.65; C16 3.15 1.35 3.85; H17 2.42 2.13 4.13; H18 3.90 1.85 3.21; H19 3.64 0.98 4.76; C20 2.48 0.26 3.08; O21 1.90 0.70 1.94; C22 2.47 -1.05 3.48; H23 3.04 -1.29 4.38; C24 1.83 -2.16 2.84; C25 2.26 -3.46 3.03; H26 2.98 -3.67 3.81; H27 1.64 -4.28 2.68; H28 3.26 -3.60 1.74; O29 0.89 -1.92 1.89; Cu(s) 0.48 -0.16 -1.20; Al(s) -1.05 1.55 -0.20; Al(s) 0.48 -2.36 0.18; Cu(s) -1.68 -0.88 -0.14; Al(s) 2.62 0.63 0.25; Al(s) -3.72 0.64 0.28; Al(s) 3.95 -3.27 0.20"}}, "notes": ["Whatever has over nine atoms other than H is in a wider cell than the rest. Each energy is taken against its own cell's clean slab."], "doubts": ["Some of these results are doubtful; see the notes after them."], "notes_on_the_results": {"doubts": ["On PET-MAD the molecule broke as it landed in 46 of 112 tries, so it probably also has a faster way to split than this one."]}, "run_times": ["a search for a fragment's poses with the learned potential PET-MAD (167 atoms): 2,694 s on 16 vCPUs (AMD EPYC).", "a search for a step's saddles with the learned potential PET-MAD (167 atoms): 1,514 s on 16 vCPUs (AMD EPYC).", "rev-vdW-DF2 search for a saddle and its ends in our DFT code, with the learned potential PET-MAD choosing the steps, 2 runs (167 atoms): 1,038 to 3,396 s each on 16 vCPUs (AMD EPYC, Intel Xeon).", "rev-vdW-DF2 relaxation of a slab in our DFT code (138 atoms): 83 s on 16 vCPUs (AMD EPYC).", "rev-vdW-DF2 single point on a slab in our DFT code, with a search for lower electronic states, 3 runs (138 to 167 atoms): 58 to 1,591 s each on 16 vCPUs (AMD EPYC, Intel Xeon).", "r²SCAN+rVV10 single point on a slab in our DFT code, with a search for lower electronic states, 2 runs (138 to 167 atoms): 311 to 390 s each on 16 vCPUs (AMD EPYC).", "optB88-vdW single point on a slab in our DFT code, with a search for lower electronic states, 2 runs (138 to 167 atoms): 120 to 238 s each on 16 vCPUs (Intel Xeon).", "RPBE single point on a slab in our DFT code, with a search for lower electronic states, 2 runs (138 to 167 atoms): 87 to 166 s each on 16 vCPUs (AMD EPYC, Intel Xeon).", "searches for saddles and their ends with a learned potential, and not DFT (167 atoms): 45 s on one shared H100.", "rev-vdW-DF2 force constants of an adsorbate by finite differences in our DFT code, 5 runs (167 atoms): 1,115 to 1,769 s each on 16 vCPUs (AMD EPYC)."]}